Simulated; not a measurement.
{"fragment": "SiI4", "formula": "SiI4", "covered_by": "Si*, 9 in the cell, or 7.3 a nm²", "face": "tetragonal MoSi₂(112)", "about": "Part of a network of reactions for the thermal atomic layer deposition of MoSi2 on itself. The slab was cut from the crystal at rev-vdW-DF2's lattice (a = 3.215, c = 7.867 Å), and is 8.3 Å thick, with its lowest 57% of atoms held and Si outermost. In rev-vdW-DF2 it had the lowest surface energy of 19 endings of 9 low-index faces that aren't polar, each in its smallest cell, at chemical potentials midway between those of the film's equilibria with its two neighbouring solids. In rev-vdW-DF2's tests of this slab with Cl, CO and an adatom, a finer k-mesh than the energies' moved an energy of adsorption by up to 0.02 eV (1.8%), a wider cell (where the site was the same) by 0.03 eV (2.3%), and more held layers by 0.09 eV (7.4%), where the percentages are of those energies' mean size. Its outer atoms shift off their symmetric places, in patterns that lie within 0.02 eV a cell of one another. The film is taken to be this form of the crystal, though it may grow in another, or be amorphous.", "method": "Plane-wave PAW DFT in our DFT code. rev-vdW-DF2 made the structures and vibrations, from starts that learned potentials proposed, and r²SCAN+rVV10, optB88-vdW and RPBE are single points on those structures. optB88-vdW is close kin to rev-vdW-DF2, so their agreement shows little. RPBE has no dispersion, so it binds large fragments too weakly, to the slab and to each other. A star marks what is adsorbed. Energies are electronic, with no zero-point energy unless they say so. PET-MAD ran with D3 dispersion. The slab is Mo24Si60, with its lowest 48 atoms held, in a cell of 1.24 nm² by 30 Å, with a dipole correction. Its k-mesh is 2×2 shifted for structures and 3×3 for energies, which are extrapolated from a Gaussian smearing of 0.2 eV. Each energy had a search for lower electronic states. rev-vdW-DF2's also tested for a magnet, and the other methods have spin only where it found one. In a bond or a structure the slab's atoms are marked (s) and the layer's (l), and z is from the slab's highest atom under the layer alone. Atoms count as bonded within 1.22 times the sum of their covalent radii plus 0.1 Å, and hollows of different stacking aren't told apart. Wavenumbers are with the slab held still, so by the reduced mass the stretch of a bond to one of its atoms is too low, by up to about half where that atom is much the lighter. The layer is held still too, so the stretch of a heavy atom's bond to one of its light atoms can be several times too low. The layer serves as the surface. Its atoms stay near their places in the lowest arrangement found in which all touch the slab, and none of the slab's moves by over about 1.8 Å. Each energy is taken against that layer alone. Whatever the equation names is added to the whole layer. Whether such a layer would form, or last at a process's temperature, isn't tested here.", "the_layer_alone_in_rev-vdW-DF2": {"copies_by_their_bonds": {"Si to 1 Mo and 3 Si": 4, "Si to 1 Mo and 1 Si": 2, "Si to 1 Mo and 2 Si": 2, "Si to 2 Mo and 5 Si": 1}, "contacts_of_bonding_length_between_copies": {"Si–Si": 6}, "it_rebuilds_the_face": "It moves atoms of the slab by up to about 1.8 Å."}, "known_errors": ["Against 9 binding energies of H, O and small molecules on Ru, Rh and Ir, derived from measurements, the mean absolute error was 0.33 eV (29% of the mean size) in rev-vdW-DF2, 0.49 (43%) in r²SCAN+rVV10, 0.33 (29%) in optB88-vdW and 0.29 (25%) in RPBE. In rev-vdW-DF2, all of them were too strong. RPBE's error is mostly that of NH₃ and two alkanes, which it binds too weakly or not at all. In rev-vdW-DF2, 7 differences between them of over 0.2 eV (0.61 on average) were 25% off, and 100% had the right sign. So rev-vdW-DF2 missed our pass mark (0.2 eV and 25%, with differences under 50% off and 85% right in sign). Trends between faces are barely tested. No measured case had a halogen, a precursor or a large ligand, or was on Mo or a compound.", "That check is of clean faces. Among spectators only two values were checked, water's binding among O on Ru and CO's barrier to burning among O on Rh (with 0.44 of a layer, against the measured 0.5), and the mean absolute error was 0.18 eV (20% of the mean size) in rev-vdW-DF2, 0.33 (37%) in r²SCAN+rVV10, 0.18 (21%) in optB88-vdW and 0.27 (30%) in RPBE. These are too few for a pass.", "A lower arrangement may exist. A fragment that is no step's reactant has seldom had such a start.", "Of 161 random states and tops on covered faces, a search twice as long from another seed found one lower by over 0.1 eV for 29 (18%), by 1.12 eV at most, and only a higher one for 25. It found one for 1 of the 2 that had none.", "In 14 random cases with no spin in the narrower cells, VASP's r²SCAN+rVV10 gave the saddles' heights over their two ends within 0.008 eV of this program's on average (1.0% of their mean size), and 0.04 eV at worst."], "search": "The learned potential PET-MAD relaxed 112 starts, and then 96 changes to the lowest. The starts brought the free molecule down onto the layer, so a lower form may lie behind a barrier. Another learned potential relaxed the lowest again, with more starts. DFT relaxed 4 of the proposed structures.", "reaction": "SiI4(g) → SiI4*", "its_energy_eV": {"covered": {"rev-vdW-DF2": -0.9, "r²SCAN+rVV10": -0.87, "optB88-vdW": -1.02, "RPBE": 0.35, "range": "1.37 eV, 175% of their mean size (0.15 eV without RPBE)", "signs": "differ, but only by RPBE's"}, "clean": {"rev-vdW-DF2": -2.08, "r²SCAN+rVV10": -1.98, "optB88-vdW": -2.17, "RPBE": -0.79}}, "rise_from_the_clean_face_eV": {"rev-vdW-DF2": 1.18, "r²SCAN+rVV10": 1.11, "optB88-vdW": 1.14, "RPBE": 1.13, "range": "0.07 eV, 6% of their mean size (0.07 eV without RPBE)", "signs": "agree"}, "in_rev-vdW-DF2": {"bonded": "no bond to the slab", "bonded_on_the_clean_face": "I to 1 Si (×3)", "bonds_to_the_slab_Å": "none, and the nearest contact is 3.55 Å", "own_bonds_Å": {"I1–Si2": 2.46, "Si2–I3": 2.48, "Si2–I4": 2.45, "Si2–I5": 2.49}, "bader_charge_e": -0.02, "bader_charges_e": {"I1": -0.4, "Si2": 1.53, "I3": -0.38, "I4": -0.41, "I5": -0.35}, "work_function_eV": {"the_layer_alone": 4.69, "with_it": 4.5}, "wavenumbers_cm-1": "7 11 22 25 27 36 60 61 82 85 86 144 356 368 385", "structure_Å": "I1 0.00 0.00 3.97; Si2 2.34 -0.74 4.16; I3 2.58 -3.10 3.41; I4 3.06 -0.60 6.50; I5 3.75 0.77 2.78"}, "notes": ["SiI4* is bound differently on the clean face (I to 1 Si (×3)), so the two faces' values are of unlike states."], "doubts": ["Some of these results are doubtful; see the notes after them."], "notes_on_the_results": {"doubts": ["In rev-vdW-DF2 4 of 5 starts of SiI4* on the clean face didn't stay as they were. The lowest of those became SiI3* + I*, 0.02 eV above the given state, which may be short-lived."]}, "run_times": ["a search for a fragment's layers with the learned potential PET-MAD (113 atoms): 2,237 s on 16 vCPUs (AMD EPYC).", "anneals by molecular dynamics, and relaxations with a learned potential, and not DFT (93 atoms): 83 s on one shared H100.", "relaxations with a learned potential, and not DFT, 2 runs (93 to 98 atoms): 1 to 21 s each on one shared H100.", "rev-vdW-DF2 relaxation of a slab in our DFT code, 8 runs (93 to 98 atoms): 57 to 451 s each on 16 vCPUs (AMD EPYC, Intel Xeon).", "rev-vdW-DF2 single point on a slab in our DFT code, with a search for lower electronic states, 4 runs (93 to 98 atoms): 89 to 907 s each on 16 vCPUs (AMD EPYC, Intel Xeon).", "a search for a fragment's poses with the learned potential PET-MAD (98 atoms): 693 s on 16 vCPUs (Intel Xeon).", "r²SCAN+rVV10 single point on a slab in our DFT code, with a search for lower electronic states, 2 runs (93 to 98 atoms): 114 to 153 s each on 16 vCPUs (AMD EPYC).", "optB88-vdW single point on a slab in our DFT code, with a search for lower electronic states, 2 runs (93 to 98 atoms): 46 to 64 s each on 16 vCPUs (AMD EPYC, Intel Xeon).", "RPBE single point on a slab in our DFT code, with a search for lower electronic states, 2 runs (93 to 98 atoms): 32 to 64 s each on 16 vCPUs (AMD EPYC, Intel Xeon).", "rev-vdW-DF2 force constants of an adsorbate by finite differences in our DFT code (98 atoms): 513 s on 16 vCPUs (AMD EPYC)."]}